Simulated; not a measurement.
{"step": "Cu(dmap)2* + H* → Cu(dmap)* + Hdmap*", "abbreviations": {"Hdmap": "1-dimethylamino-2-propanol, C5H13NO", "dmap": "1-dimethylamino-2-propoxide, C5H12NO"}, "face": "θ-CuAl₂(101)", "about": "Part of a network of reactions for the thermal atomic layer deposition of CuAl2 on itself. The slab was cut from the crystal at rev-vdW-DF2's lattice (a = 6.044, c = 4.870 Å), and is 6.3 Å thick, with its lowest 42% of atoms held and Al and Cu outermost. In rev-vdW-DF2 its surface energy is 20% above that of the lowest face that was tried, (001), at chemical potentials midway between those of the film's equilibria with its two neighbouring solids. In rev-vdW-DF2's tests of this slab with Cl, CO and an adatom, a finer k-mesh than the energies' moved an energy of adsorption by up to 0.03 eV (2.5%), a wider cell (where the site was the same) by 0.01 eV (1.1%), and more held layers by 0.11 eV (10.4%), where the percentages are of those energies' mean size. By rev-vdW-DF2's static energies this ending would take up more Al even at the film's Al-poor limit, so a lone fragment here binds to a face that would probably be partly covered. The film is taken to be this form of the crystal, though it may grow in another, or be amorphous.", "method": "Plane-wave PAW DFT in our DFT code. rev-vdW-DF2 made the structures and vibrations, from starts that learned potentials proposed, and r²SCAN+rVV10, optB88-vdW and RPBE are single points on those structures. optB88-vdW is close kin to rev-vdW-DF2, so their agreement shows little, and RPBE has no dispersion, so it binds large fragments too weakly. A star marks what is adsorbed. Each fragment is alone in its cell on a clean face, where a film that grows is crowded and rough. Energies are electronic, with no zero-point energy unless they say so. The slab is Al64Cu32, with its lowest 40 atoms held, in a cell of 1.88 nm² by 25 Å, with a dipole correction. Its k-mesh is 2×2 shifted for structures and 2×2 shifted for energies, which are extrapolated from a Gaussian smearing of 0.2 eV. Each energy had a search for lower electronic states. rev-vdW-DF2's also tested for a magnet, and the other methods have spin only where it found one. Wavenumbers are with the slab held still, so by the reduced mass the stretch of a bond to one of its atoms is too low, by up to about half where that atom is much the lighter. Reactants and products are each at their lowest found, and apart, from runs that aren't among those timed here. For a metal complex that any cycle doses, a whole silane, H2, O2, O3 and N2O, that is only among the forms in which it lands from the gas. Atoms count as bonded within 1.22 times the sum of their covalent radii plus 0.1 Å, and hollows of different stacking aren't told apart.", "search": "The learned potential PET-MAD began 64 scans, and refined the lowest. Another learned potential climbed from 32 copies of the lowest tops. A second search began from a low pose of Cu(dmap)2* that DFT had relaxed. DFT tried 4 of the lowest paths, and a lower one may exist. Moves between sites and conformers are taken to be faster than the step. One calculator jumped between all these structures, which is the likely cause of any warning on its trajectory's energy.", "known_errors": ["Against 15 barriers of small molecules on Ru, Rh, Ir and NiAl, derived from measurements (three are those of functionals that match molecular beams, one of them RPBE), the mean absolute error was 0.41 eV (46% of the mean size) in rev-vdW-DF2, 0.50 (55%) in r²SCAN+rVV10, 0.35 (39%) in optB88-vdW and 0.16 (18%) in RPBE. On average rev-vdW-DF2 put the 7 from the gas 0.56 eV (77%) too low, the 5 splittings on the surface 0.29 eV (31%) too low and the 3 recombinations 0.28 eV (22%) too high. In rev-vdW-DF2, 29 differences between them of over 0.2 eV (0.87 on average) were 58% off, and 86% had the right sign. So rev-vdW-DF2 missed our pass mark (0.2 eV and 25%, with differences under 50% off and 85% right in sign). RPBE met it. Trends between faces are barely tested. No measured case had a halogen, a precursor or a large ligand, or was on Mo or a silicide.", "In all 26 whole reactions that were checked against tabulated enthalpies (of metal halides, carbonyls and RuO₄), all four methods put the way from the gaseous precursor to the film too far uphill, by a mean 1.6 to 1.9 eV a molecule (47% to 57% of the mean size). Their spread doesn't show this error, and how it's shared among the steps is unknown.", "A random 162 steps were searched again on PET-MAD alone, about three times as hard and from another seed. In rev-vdW-DF2 its top was over 0.1 eV lower (about 14% of a typical barrier) in 24, and that much higher in 11. Only 10 of the lower ones were converged saddles that lead to the products, and those were at most 0.5 eV lower.", "As a test of the program alone, VASP made r²SCAN+rVV10 single points on the same structures for 1099 steps of smaller fragments without spin. Its barriers differed from our DFT code's by a mean 0.004 eV (0.6% of their mean size), and by at most 0.03."], "outcome": "On the lowest proposed path DFT couldn't converge this step's saddle, so the barrier is only an estimate, which may be too high or too low. The top is no stationary point: DFT relaxed it with its reacting coordinates held where PET-MAD's path was highest, and with springs on any other bond within the adsorbate that was about to part. Its distances from the slab were held too, as a first relaxation slid away from that point or was otherwise unsound. ", "reaction_energy_eV": {"rev-vdW-DF2": -0.53, "r²SCAN+rVV10": -0.58, "optB88-vdW": -0.35, "RPBE": -0.3, "range": "0.28 eV, 64% of their mean size (0.23 eV without RPBE)", "signs": "agree"}, "in_rev-vdW-DF2": {"apart": {"Cu(dmap)2*": "Cu to 2 Al and 1 Cu; O to 1 Al; O to 1 Al and 1 Cu", "H*": "H to 1 Al and 1 Cu", "Cu(dmap)*": "Cu to 5 Al and 1 Cu; O to 1 Al and 1 Cu", "Hdmap*": "O to 1 Al; N to 1 Al"}, "at_the_top": {"bonds_to_the_slab_Å": {"Cu1–Cu(s)": [2.4], "Cu1–Al(s)": [2.46, 2.67], "O8–Al(s)": [1.75], "O27–Al(s)": [1.73], "H40–Cu(s)": [1.62]}, "own_bonds_Å": {"C2–C6": 1.52, "C6–O8": 1.42, "C6–C9": 1.53, "Cu1–N12": 2.06, "C9–N12": 1.49, "N12–C13": 1.47, "N12–C17": 1.48, "C21–C25": 1.52, "C25–O27": 1.42, "C25–C28": 1.54, "C28–N31": 1.46, "N31–C32": 1.45, "N31–C36": 1.45, "Cu1–H40": 1.69}, "bader_charge_e": -1.73, "bader_charges_e": {"Cu1": 0.12, "C2": 0.02, "C6": 0.53, "O8": -1.34, "C9": 0.29, "N12": -0.95, "C13": 0.29, "C17": 0.3, "C21": 0.03, "C25": 0.54, "O27": -1.34, "C28": 0.34, "N31": -0.96, "C32": 0.33, "C36": 0.35}, "work_function_eV": {"clean": 4.58, "with_it": 3.67}, "d_band_centre_of_the_bonded_atoms_when_clean_eV": -3.3, "largest_move_of_a_slab_atom_Å": 0.18, "wavenumbers_cm-1": "54i 37 40 44 53 55 64 75 94 108 123 129 138 143 156 170 175 182 224 231 234 236 250 265 277 291 306 338 339 380 398 410 422 453 460 490 516 524 556 588 829 834 870 874 903 904 931 951 959 987 1006 1035 1039 1061 1061 1075 1082 1086 1089 1113 1115 1129 1158 1174 1188 1223 1252 1264 1266 1287 1296 1316 1330 1341 1345 1354 1358 1375 1382 1388 1403 1405 1409 1422 1422 1426 1427 1429 1431 1437 1439 1439 1441 1446 1448 1454 2782 2790 2805 2809 2847 2883 2889 2896 2920 2930 2934 2955 2957 2972 2977 2993 2997 3004 3004 3006 3007 3009 3019 3057", "structure_Å": "Cu1 0.00 0.00 1.33; C2 -1.26 -3.66 3.33; H3 -2.14 -3.18 3.79; H4 -0.71 -4.21 4.11; H5 -1.60 -4.38 2.58; C6 -0.37 -2.61 2.67; H7 0.50 -3.12 2.20; O8 -1.11 -1.91 1.69; C9 0.10 -1.56 3.67; H10 0.62 -2.04 4.53; H11 -0.79 -1.04 4.05; N12 1.00 -0.54 3.06; C13 2.36 -1.09 2.96; H14 3.03 -0.32 2.54; H15 2.73 -1.37 3.97; H16 2.39 -1.96 2.30; C17 1.04 0.68 3.89; H18 1.42 0.46 4.90; H19 0.03 1.11 3.96; H20 1.70 1.42 3.41; C21 -0.40 5.03 3.39; H22 0.45 4.41 3.71; H23 -0.04 5.77 2.67; H24 -0.80 5.56 4.27; C25 -1.46 4.15 2.75; H26 -2.27 4.81 2.36; O27 -0.88 3.42 1.69; C28 -2.07 3.17 3.77; H29 -1.24 2.69 4.32; H30 -2.67 3.74 4.52; N31 -2.85 2.12 3.13; C32 -4.09 2.60 2.57; H33 -4.81 2.95 3.35; H34 -3.91 3.44 1.88; H35 -4.58 1.79 2.00; C36 -3.10 0.99 4.01; H37 -3.79 1.24 4.85; H38 -2.16 0.63 4.44; H39 -3.56 0.17 3.43; H40 -1.23 1.16 1.19; Al(s) 0.98 0.94 -0.72; Cu(s) -1.64 0.64 -0.29; Al(s) -1.34 -1.85 -0.05; Al(s) -1.52 3.18 0.11"}}, "notes": ["Whatever has over nine atoms other than H is in a wider cell than the rest. Each energy is taken against its own cell's clean slab."], "run_times": ["a search for a fragment's poses with the learned potential PET-MAD (135 atoms): 2,232 s on 16 vCPUs (Intel Xeon).", "a search for a step's saddles with the learned potential PET-MAD, 2 runs (136 atoms): 5,583 to 7,517 s each on 16 vCPUs (AMD EPYC, Intel Xeon).", "rev-vdW-DF2 search for a saddle and its ends in our DFT code, with the learned potential PET-MAD choosing the steps, 2 runs (136 atoms): 8,524 to 14,809 s each on 16 vCPUs (Intel Xeon).", "rev-vdW-DF2 relaxation of a slab in our DFT code (96 atoms): 142 s on 16 vCPUs (Intel Xeon).", "rev-vdW-DF2 single point on a slab in our DFT code, with a search for lower electronic states, 3 runs (96 to 136 atoms): 40 to 200 s each on 16 vCPUs (AMD EPYC, Intel Xeon).", "r²SCAN+rVV10 single point on a slab in our DFT code, with a search for lower electronic states, 2 runs (96 to 136 atoms): 104 to 136 s each on 16 vCPUs (AMD EPYC, Intel Xeon).", "optB88-vdW single point on a slab in our DFT code, with a search for lower electronic states, 2 runs (96 to 136 atoms): 31 to 59 s each on 16 vCPUs (AMD EPYC).", "RPBE single point on a slab in our DFT code, with a search for lower electronic states, 2 runs (96 to 136 atoms): 27 to 59 s each on 16 vCPUs (AMD EPYC, Intel Xeon).", "searches for saddles and their ends with a learned potential, and not DFT (136 atoms): 34 s on one shared H100.", "rev-vdW-DF2 relaxation of a held top in our DFT code, with the learned potential PET-MAD choosing the steps, 2 runs (136 atoms): 98 to 166 s each on 16 vCPUs (AMD EPYC, Intel Xeon).", "rev-vdW-DF2 force constants of an adsorbate by finite differences in our DFT code, 7 runs (136 atoms): 799 to 1,736 s each on 16 vCPUs (AMD EPYC, Intel Xeon)."]}